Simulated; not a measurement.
{"formula": "SrMg2As2", "space_group": "P-3m1", "property": "electronic permittivity and Born charges", "method": {"name": "HSE06 perturbation theory, with the ions held, on the structure from r²SCAN+rVV10", "program": "dft", "known_error": "In our tests of HSE06 on 19 crystals without moments, the electronic permittivity was typically 2% from the measured one, and at worst 35% too low."}, "notes": ["The indices and the reflectance, at normal incidence, hold well below the gap and above the vibrations, and the polarisability is by Clausius and Mossotti's relation. A single permittivity is a mean over directions, and the single index and the reflectance follow from the mean electronic permittivity. The principal indices are listed lowest first, and the birefringence is their spread.", "Tensors have x along a and y in the plane of a and b, and a Born tensor is that of the atom at its site's listed position, with a row for each direction of the field.", "The structure's stability wasn't tested in HSE06.", "The remaining notes are on the crystal's structure and ground state.", "The gap in r²SCAN+rVV10 is typically 20 to 30% too narrow, by our tests."], "values": {"electronic_permittivity": 7.49, "refractive_index": 2.74, "principal_refractive_indices": [2.729, 2.729, 2.75], "birefringence": 0.021, "reflectance_below_the_gap": 0.216, "electronic_polarisability_Å3_per_formula_unit": 20.2, "electronic_permittivity_tensor": [[7.45, 0, 0], [0, 7.45, 0], [0, 0, 7.56]], "born_charges_e": [{"site": "Sr", "mean": 2.41, "tensor": [[2.22, 0, 0], [0, 2.22, 0], [0, 0, 2.8]]}, {"site": "Mg", "mean": 1.72, "tensor": [[1.78, 0, 0], [0, 1.78, 0], [0, 0, 1.6]]}, {"site": "As", "mean": -2.93, "tensor": [[-2.89, 0, 0], [0, -2.89, 0], [0, 0, -3.0]]}]}, "structure": {"cell": {"a": 4.402, "c": 7.381}, "sites": [["Sr", "1a", 0, 0, 0], ["Mg", "2d", "1/3", "2/3", 0.3714], ["As", "2d", "1/3", "2/3", 0.7381]], "relaxed_in": "r²SCAN+rVV10", "starting_structure": "a calculated one from the Materials Project"}, "ground_state": {"method": "r²SCAN+rVV10", "program": "dft", "energy_above_hull_meV_per_atom": 0, "magnetic_order": "none"}, "run_times": {"this_property": ["HSE06 single point (5 atoms, 48 k-points): 9 s on 16 vCPUs (AMD EPYC).", "HSE06 DFPT permittivity and Born charges with their ground state (5 atoms, 48 k-points, 600-point k-mesh for the field's response in a reduced basis, 18-point k-mesh for the exact exchange in that response): 6.4 min on 16 vCPUs (AMD EPYC).", "Together these used 1.7 vCPU-hours."]}}